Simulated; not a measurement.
{"formula": "Tb2Ni3B6", "space_group": "Cmmm", "property": "electric field gradients and quadrupole couplings", "method": {"name": "r²SCAN", "program": "our DFT code", "known_error": "In our tests on 74 crystals, none a known magnet or with a U, 83 quadrupole couplings lay typically 10% from the measured ones, but small ones can be far off, and in four salts with nearly degenerate d orbitals Fe's Mössbauer splittings were mostly 1.6 to 3 times too large."}, "notes": ["The gradients are for atoms at rest. Vzz is the tensor's principal value of largest size. A coupling is the size of eQVzz/h, for the isotope's tabulated quadrupole moment Q (Stone, IAEA, INDC(NDS)-0833, 2021). A site's number counts its element's sites in the structure's order.", "The gradients are those of the magnetic state, whose order, uneven filling of the orbitals or slight distortion can give a site a gradient or an asymmetry that the structure's symmetry forbids. Where it makes a site's atoms differ, the largest is given. An NQR line leaves out the hyperfine field of that order, which would split it.", "In our tests on five metals of lanthanides with 4f in the core, each relaxed in both codes, our DFT code's and VASP's gradients at atoms other than the lanthanide and Pt differed by up to a quarter, and small ones and their asymmetries by more.", "Any hyperfine field from the 4f moments of Tb is left out.", "The remaining notes are on the crystal's structure and ground state.", "Tb is calculated as trivalent, with its 4f electrons held in the core, so their moment and levels are left out. Its PAW file is pslibrary's, regenerated with an added f projector that was set by agreement with VASP."], "caution": "Some of these results are doubtful; see the notes after them.", "values": {"sites": {"Tb": {"Vzz_1e21_V_per_m2": null}, "Ni1": {"Vzz_1e21_V_per_m2": -0.56, "asymmetry": 0.55, "isotope": "61Ni", "quadrupole_coupling_size_MHz": 2.21, "highest_NQR_line_MHz": 1.16}, "Ni2": {"Vzz_1e21_V_per_m2": 1.89, "asymmetry": 0.95, "isotope": "61Ni", "quadrupole_coupling_size_MHz": 7.42, "highest_NQR_line_MHz": 4.23}, "B1": {"Vzz_1e21_V_per_m2": 0.81, "asymmetry": 0.44, "Vzz_axis": "along c", "isotope": "11B", "quadrupole_coupling_size_MHz": 0.795, "highest_NQR_line_MHz": 0.41}, "B2": {"Vzz_1e21_V_per_m2": -0.83, "asymmetry": 0.21, "Vzz_axis": "at 15° to its shortest bond (to B)", "isotope": "11B", "quadrupole_coupling_size_MHz": 0.811, "highest_NQR_line_MHz": 0.409}}}, "structure": {"cell": {"a": 7.723, "b": 8.643, "c": 3.469}, "sites": [["Tb", "4i", 0, 0.2253, 0], ["Ni", "2c", 0.5, 0, 0.5], ["Ni", "4g", 0.2734, 0, 0], ["B", "4h", 0.1134, 0, 0.5], ["B", "8q", 0.2347, 0.3512, 0.5]], "relaxed_in": "r²SCAN", "starting_structure": "a calculated one from the Materials Project"}, "ground_state": {"method": "r²SCAN", "program": "our DFT code", "energy_above_hull_meV_per_atom": 14, "magnetic_order_without_4f_moments": "ferromagnetic", "kind_of_order_is_decided_in_this_method": false}, "notes_on_the_results": {"notes": ["In 10²¹ V/m², Vzz comes out as +6.73 (asymmetry 0.76) at Tb. That isn't given as a value, since the 4f electrons are frozen as a round shell, which leaves out their own gradient.", "By Löwdin's projections, B1's p orbital along the axis of Vzz holds 0.89 electrons, and the two across it 0.89 each on average; B2's p orbital along the axis of Vzz holds 0.89 electrons, and the two across it 0.89 each on average. These counts move charge from anions to cations, so they compare only between sites with like neighbours, and to about 0.03 electron. In our tests an imbalance of under 0.2 electron followed the gradient poorly.", "The gradient at Ni1 and Ni2 is less sure than the known error says. In our repeats of gradients over 0.3 × 10²¹ V/m² that passed our other checks, our DFT code's and VASP's sizes differed by over a quarter at 17 of 48 sites of Ni and 12 of 44 of Ir, against 4% of all others.", "At Ni1 and Ni2, a coarser mesh of k-points may change the gradient by up to a quarter, or by 0.04 × 10²¹ V/m² where it is small.", "Where the asymmetry is near 1, Vzz's sign and axis say little.", "The remaining notes are on the crystal's structure and ground state.", "The magnetic order is undecided, since the lowest states are too close to rank with confidence. DFT often gives a metal weak moments, outside its 4f shells, that the real one lacks, so this one's may not be real."]}, "run_times": {"this_property": ["Our DFT code, r²SCAN single point with electric field gradients, 2 runs (11 atoms, spin-polarised): 35 s (784 k-points) and 51 s (1,620 k-points) on 16 vCPUs (AMD EPYC).", "Our DFT code, r²SCAN single point (11 atoms, 768 k-points, spin-polarised): 37 s on 16 vCPUs (AMD EPYC).", "Together these used 33 vCPU-minutes."]}}